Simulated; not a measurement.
{"formula": "CsCeS2", "space_group": "P6_3/mmc", "property": "magnetic ground state among collinear orders", "method": {"name": "r²SCAN+rVV10", "program": "dft", "known_error": "On compounds of Ce, Yb and the actinides in our tests, it told rightly whether a magnet has a net moment or is an antiferromagnet in 29 of 41, and gave moments to 30 of 43 that have no magnetic order. Its competing phases and elements may have used any of our builds. Put on one zero, their energies agreed within 0.13 meV per atom in nine of ten, but about one magnetic run in fifty ended in another state."}, "notes": ["The moments are spins alone, and a site's is that within a sphere whose radius is about 0.4 of its atom's shortest bond.", "r²SCAN leaves the 4f electron of trivalent Ce at the Fermi level, which can make an insulator a metal. A partly filled 4f shell has several states in r²SCAN, and a calculation can end in one that is up to 0.1 eV per atom above the lowest.", "Beside the open 4f shell of trivalent Ce, Eu or Yb, the gap in r²SCAN+rVV10 usually opens at the 4f levels, and was 4 to 8 times too narrow in our tests on five oxides.", "The moment on Ce is the spin alone, without the orbital moment, which opposes the spin and is usually larger."], "caution": "Some of these results are doubtful; see the notes after them.", "structure": {"cell": {"a": 4.254, "c": 16.024}, "sites": [["Cs", "2c", "1/3", "2/3", 0.25], ["Ce", "2a", 0, 0, 0], ["S", "4f", "1/3", "2/3", 0.5941]], "relaxed_in": "r²SCAN+rVV10", "starting_structure": "a calculated one from the Open Quantum Materials Database"}, "values": {"magnetic_order": "ferromagnetic", "kind_of_order_is_decided_in_this_method": false, "net_moment_μB_per_formula_unit": 1.0, "magnetisation_T": 0.093, "site_moments_μB": {"Ce": 0.99}}, "ground_state": {"method": "r²SCAN+rVV10", "program": "dft", "energy_above_hull_meV_per_atom": 0}, "notes_on_the_results": {"notes": ["The lowest orders that were compared lie within 1 meV per magnetic atom of each other, so in this method the crystal would order only below about 10 K, if at all, unless other pairs of spins couple more strongly.", "The magnetic order is undecided, since the lowest states are too close to rank with confidence. One of them has opposed spins and no net moment, and the values are for another.", "This is the lowest state found from eight collinear starts. The gap depends on the order: in r²SCAN+rVV10 and on the same k-points, another state, with opposed spins and no net moment, has a gap that is 0.06 eV wider."]}}